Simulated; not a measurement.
{"formula": "Ti3WGa2", "space_group": "P4/mmm", "property": "optical response and colour of a metal", "method": {"name": "r²SCAN", "program": "dft", "known_error": "In our tests on 21 metals, its reflectance near 633 nm missed the measured one by 4 percentage points in the median, but by 19 to 28 in copper, TiN and AuAl₂, and in an earlier test by 38 in VN."}, "notes": ["The spectrum is that of independent particles, without local fields or spin–orbit coupling. The free electrons' damping isn't calculated, but taken as 0.1 eV. The transitions between bands are smeared by 0.1 eV, and their lifetimes, which would smooth peaks and dips, are left out.", "A reflectance is a flat surface's at normal incidence, and the colour is that of its mirror reflection in daylight. They and ε are means over polarisations. The film is free-standing and has that mean ε, and the sunlight is AM1.5G. The sphere is far smaller than the wavelength, and a value for a range is a mean over photon energy.", "These are the figures of the magnetic order that is given, and can change much with that order. The plasma energy and colour can be far off if the moments are false.", "The lowest plasmon is taken as the first energy at which ε₁ rises through zero with an ε₂ under 2, or under 5 if that zero is sharp. The strongest peak of energy loss can lie far higher. Over 8 eV ε₁ often grazes zero, so the plasmon can be many eV wide, and another zero could have counted. Its energy hasn't been tested against measurement.", "The remaining notes are on the crystal's structure and ground state.", "r²SCAN can give a metal moments that are too large, or that the real one lacks, and can choose the wrong order."], "caution": "The crystal's structure or ground state is in some doubt; see the notes after the results.", "values": {"unscreened_plasma_energy_of_free_electrons_eV": 2.83, "least_unscreened_plasma_energy_over_polarisations_eV": 1.8, "polarisation_of_plasmon_and_onset": "across c", "lowest_plasmon_eV": 18.97, "interband_onset_eV": null, "reflectance_percent": {"450 nm": 52, "550 nm": 56, "633 nm": 55, "650 nm": 55}, "permittivity_at_633_nm": {"ε1": 8.1, "ε2": 27}, "interband_ε2": {"0.5 eV": 24, "0.75 eV": 37, "1 eV": 31, "1.25 eV": 28, "1.5 eV": 31, "2 eV": 27, "3 eV": 17, "5 eV": 15}, "colour_CIELAB": {"L*": 79, "a*": -2, "b*": 3, "C*": 3}, "sunlight_absorbed_by_an_opaque_piece_percent": 45, "daylight_through_a_10_nm_film_percent": 17, "width_of_hyperbolic_range_eV": 0.0, "absorption_of_a_small_sphere_in_water_um2_per_um3": {"400 to 700 nm": 11, "700 to 1350 nm": 3.5}, "mean_interband_ε2_from_800_to_2500_nm": 31}, "structure": {"cell": {"a": 3.242, "c": 9.009}, "sites": [["Ti", "1a", 0, 0, 0], ["Ti", "2g", 0, 0, 0.3365], ["W", "1d", 0.5, 0.5, 0.5], ["Ga", "2h", 0.5, 0.5, 0.1746]], "relaxed_in": "r²SCAN", "starting_structure": "a calculated one from the Alexandria database"}, "ground_state": {"method": "r²SCAN", "program": "dft", "energy_above_hull_meV_per_atom": 42, "magnetic_order": "ferromagnetic", "kind_of_order_is_decided_in_this_method": false}, "notes_on_the_results": {"notes": ["The free electrons' plasma energy is 2.83 eV (3.2 across c and 1.8 along c). The plasmon is given for light polarised across c, where the crystal conducts best. That polarisation's ε₁ first rises through zero at 0.47 eV, but with an ε₂ of 33 that is too damped to count as a plasmon. The lowest zero that is sharp, or has little loss, is the plasmon at 18.97 eV.", "Up to 8 eV, the mean ε₂ of the transitions between bands has a local peak of 37 at 0.8 eV. For light polarised across c, the ε₂ of the transitions between bands is already over 1 at 0.3 eV, the lowest energy that is looked at, so no onset is given. A clear window, in which it stays under 1 just above the plasmon, is looked for only where the plasmon lies under 5 eV.", "At 633 nm, depending on the polarisation, it reflects 54% across c and 57% along c, a contrast of 3 points.", "The absorption of a small sphere of it in water has no strong, clear peak between 0.5 and 5 eV, but rises to 36 μm² per μm³ by 5 eV. The sphere's plasmon needs ε₁ near −3.5 and a small ε₂.", "From 3.77 eV to 4.63 eV, ε₁ is negative for one polarisation and positive for another, and that is the widest of several such stretches. But to count as hyperbolic it has to be larger in size than ε₂ in both, and no such range is 0.05 eV wide. Within that stretch it comes nearest at 4.32 eV, where ε is 1.7 + 14i across c and −2.9 + 16i along c.", "The remaining notes are on the crystal's structure and ground state.", "The magnetic order is undecided, since the lowest states are too close to rank with confidence."]}, "run_times": {"this_property": ["r²SCAN single point with independent-particle optics (6 atoms, 1,024 k-points, 89 bands, k·p interpolation between the k-points, spin-polarised): 2.4 min on 4 vCPUs (AMD EPYC)."]}}